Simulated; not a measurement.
{"formula": "BaSrTi2O6", "space_group": "P4/mmm", "property": "electronic permittivity and Born charges", "method": {"name": "HSE06 perturbation theory, with the ions held, on the structure from r²SCAN", "program": "our DFT code", "known_error": "In our tests of HSE06 on 19 crystals without moments, the electronic permittivity was typically 2% from the measured one, and at worst 35% too low."}, "notes": ["The indices and the reflectance, at normal incidence, hold well below the gap and above the vibrations, and the polarisability is by Clausius and Mossotti's relation.", "Tensors have x along a and y in the plane of a and b, and a Born tensor is that of the atom at its site's listed position, with a row for each direction of the field. An element's sites are numbered in the structure's order.", "The remaining notes are on the crystal's structure and ground state.", "The gap in r²SCAN is typically 20 to 30% too narrow, by our tests."], "caution": "Some of these results are doubtful; see the notes after them.", "values": {"electronic_permittivity": 5.26, "refractive_index": 2.29, "principal_refractive_indices": [2.293, 2.293, 2.294], "birefringence": 0.0, "reflectance_below_the_gap": 0.154, "electronic_polarisability_Å3_per_formula_unit": 17.3, "electronic_permittivity_tensor": [[5.26, 0, 0], [0, 5.26, 0], [0, 0, 5.26]], "born_charges_e": [{"site": "Ba", "mean": 2.74, "tensor": [[2.76, 0, 0], [0, 2.76, 0], [0, 0, 2.69]]}, {"site": "Sr", "mean": 2.53, "tensor": [[2.52, 0, 0], [0, 2.52, 0], [0, 0, 2.56]]}, {"site": "Ti", "mean": 6.92, "tensor": [[6.91, 0, 0], [0, 6.91, 0], [0, 0, 6.93]]}, {"site": "O1", "mean": -3.18, "tensor": [[-2.14, 0, 0], [0, -2.14, 0], [0, 0, -5.28]]}, {"site": "O2", "mean": -3.21, "tensor": [[-1.91, 0, 0], [0, -1.91, 0], [0, 0, -5.83]]}, {"site": "O3", "mean": -3.18, "tensor": [[-5.51, 0, 0], [0, -2.01, 0], [0, 0, -2.0]]}]}, "measured": ["Measured on Ba0.5Sr0.5TiO3 (alloy, Pm-3m): electronic permittivity 5.43 (298 K, square of refractive index, film deposited at 25% OMR, refractive index squared).", "Measured on Ba0.5Sr0.5TiO3 (alloy, Pm-3m): electronic permittivity 5.37 (298 K, square of refractive index, film deposited at 0% OMR, refractive index squared).", "Measured on Ba0.5Sr0.5TiO3 (alloy, perovskite, Pm-3m): refractive index 2.19 (film, at 850 nm, average over 800-900 nm, Swanepoel envelope).", "Measured on Ba0.5Sr0.5TiO3 (alloy, Pm-3m): refractive index 1.97 (film, at 800 nm).", "Measured on Ba0.5Sr0.5TiO3 (alloy, Pm-3m): refractive index 2.37 (film, at 600 nm, 298 K)."], "structure": {"cell": {"a": 3.951, "c": 7.899}, "sites": [["Ba", "1a", 0, 0, 0], ["Sr", "1b", 0, 0, 0.5], ["Ti", "2h", 0.5, 0.5, 0.2551], ["O", "1c", 0.5, 0.5, 0], ["O", "1d", 0.5, 0.5, 0.5], ["O", "4i", 0, 0.5, 0.2583]], "relaxed_in": "r²SCAN", "starting_structure": "a calculated one from the Alexandria database"}, "ground_state": {"method": "r²SCAN", "program": "our DFT code", "energy_above_hull_meV_per_atom": 5, "magnetic_order": "none"}, "repeats": [{"of": "the electrons' response", "report": ["VASP calculated the response to a field from finite fields in HSE06, on the structure from r²SCAN.", "Electronic permittivity ε∞, with the ions held: 5.22 in the plane of a and b and 5.23 along c, with a mean of 5.22. Well below the gap and above the vibrations, the mean gives a refractive index of 2.285, and the birefringence is 0.001, with the higher index for a field along c.", "Born charges in e, as means over directions: Ba +2.73, Sr +2.54, Ti +6.98, O1 −3.20 (principal values −5.30, −2.15 and −2.15), O2 −3.23 (principal values −5.85, −1.92 and −1.92), O3 −3.20 (principal values −5.55, −2.03 and −2.03).", "VASP's response to a field is on a fixed k-mesh, and unlike our DFT code's has no test of its own error. We set its finite fields up to 2.5 times as strong as those from which VASP warns of tunnelling."]}], "notes_on_the_results": {"notes": ["The structure's stability wasn't tested in HSE06. In r²SCAN a vibration at Γ is imaginary, at 165i cm⁻¹."]}, "run_times": {"this_property": ["Our DFT code, HSE06 single point (10 atoms, 75 k-points): 8 s on 16 vCPUs (AMD EPYC).", "Our DFT code, HSE06 DFPT permittivity and Born charges with their ground state (10 atoms, 75 k-points, 144-point k-mesh for the field's response in a reduced basis, 18-point k-mesh for the exact exchange in that response): 5.7 min on 16 vCPUs (AMD EPYC).", "Together these used 93 vCPU-minutes."]}}